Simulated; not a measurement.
{"formula": "ScMgCd2", "space_group": "Fm-3m", "property": "relaxed structure and formation energy", "method": {"name": "r²SCAN", "program": "dft", "known_error": "On alloys and other crystals with few anions or none in our tests, it missed measured formation enthalpies by 0.05 eV per atom and volumes by 1.5% on average. Its competing phases and elements may have used any of our builds. Put on one zero, their energies agreed within 0.13 meV per atom in nine of ten, but about one magnetic run in fifty ended in another state."}, "notes": ["A learned potential took the relaxation's first steps, and DFT finished it. No distortion of lower symmetry was looked for, except any that an order of spins or orbitals brings, so the crystal may be unstable against one.", "The hull is built from a list of measured and predicted phases of these elements, in the same method. Most of those were relaxed by a learned potential and then loosely by DFT, which in a few left the potential's cell as it was.", "In our tests the cohesive energies of 22 transition metals missed by 0.4 eV per atom on average, and a compound carries its elements' errors in proportion.", "The states at the Fermi level are averaged over about 0.1 eV.", "The formation energy is relative to hcp Sc (ferromagnetic in r²SCAN, unlike the real metal; the moments lower that metal by about 40 meV per Sc atom), hcp Mg and hcp Cd.", "Our list of phases has no other structure of this formula, so none was compared.", "The relaxed crystal is itself among the listed phases, one from the Materials Project."], "values": {"formation_energy_eV_per_atom": -0.279, "energy_above_hull_meV_per_atom": 0, "cohesive_energy_eV_per_atom": 2.25, "band_gap_eV": 0.0, "states_at_fermi_level_per_eV_per_atom": 0.35, "unenhanced_sommerfeld_coefficient_mJ_per_K2_per_mol_of_atoms": 0.83, "density_g_per_cm3": 5.84, "volume_Å3_per_atom": 20.9, "magnetic_order": "none", "dimensions_of_bonding": 3, "is_polar": false, "nearest_neighbours_Å": {"Mg–Cd": 3.01, "Sc–Cd": 3.01}, "neighbours": {"Sc": "8 Cd at 3.01 Å and 6 Mg at 3.47 Å", "Mg": "8 Cd at 3.01 Å and 6 Sc at 3.47 Å", "Cd": "4 Sc at 3.01 Å, 4 Mg at 3.01 Å and 6 Cd at 3.47 Å"}, "lowest_mixture_of_other_formulas": [{"formula": "Sc3MgCd4", "space_group": "I4/mmm", "share_of_atoms": 0.5, "formation_energy_eV_per_atom": -0.303, "structure_is_from": "Alexandria"}, {"formula": "ScMg3Cd4", "space_group": "P4/mmm", "share_of_atoms": 0.5, "formation_energy_eV_per_atom": -0.182, "structure_is_from": "Alexandria"}], "energy_above_that_mixture_meV_per_atom": -37}, "structure": {"cell": {"a": 6.941}, "sites": [["Sc", "4a", 0, 0, 0], ["Mg", "4b", 0.5, 0.5, 0.5], ["Cd", "8c", 0.25, 0.25, 0.25]], "relaxed_in": "r²SCAN", "before_relaxation": {"source": "a calculated one from the Open Quantum Materials Database", "space_group": "Fm-3m", "cell": {"a": 6.957}, "sites": [["Sc", "4a", 0, 0, 0], ["Mg", "4b", 0.5, 0.5, 0.5], ["Cd", "8c", 0.25, 0.25, 0.25]]}}, "notes_on_the_results": {"notes": ["No lower state came from starting with parallel or opposed spins."]}, "run_times": {"relaxation_and_ground_state": ["The learned potential PET-MAD, first guess at the structure, which DFT may not use (4 atoms): 14 s on 4 vCPUs (Intel Xeon).", "r²SCAN single point, 9 runs: from 4 s (4 atoms, 432 k-points, light settings) to 15 s (8 atoms, 256 k-points, spin-polarised, light settings) on 4 vCPUs (Intel Xeon), summing to 70 s.", "r²SCAN relaxation, 2 runs (4 atoms, 4 steps): 9 s (432 k-points) and 16 s (14×14×14 k-mesh) on 4 vCPUs (Intel Xeon).", "r²SCAN single point with band energies (4 atoms, 8×8×8 k-mesh, bands at 108 k-points): 10 s on 4 vCPUs (Intel Xeon).", "Together these used 7.9 vCPU-minutes."]}}